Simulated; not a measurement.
{"formula": "Sr2TiGeO6", "space_group": "Fm-3m", "property": "spin–orbit splittings at the band edges", "method": {"name": "r²SCAN with spin–orbit coupling", "program": "dft", "known_error": "In our tests on 11 semiconductors with no atom heavier than tellurium, r²SCAN's split-off energies were typically 5% under the measured ones (in Carrier and Wei, arXiv:cond-mat/0403409), while its gaps are usually too narrow, and its spin splittings have had only one test against measurement (Sakano et al., arXiv:1205.3005)."}, "notes": ["The bands, and so the gap, were made self-consistent with spin–orbit coupling, with no atom moved.", "The crystal has an inversion, which with time reversal keeps every level twofold, so no band's spins are split.", "The remaining notes are on the crystal's structure and ground state.", "In a wide-gap oxide of Ti, V, Nb, Ta, Mo or W, the gap in r²SCAN is typically 0 to 15% below the measured edge of absorption, by our tests."], "structure": {"cell": {"a": 7.705}, "sites": [["Sr", "8c", 0.25, 0.25, 0.25], ["Ti", "4a", 0, 0, 0], ["Ge", "4b", 0.5, 0.5, 0.5], ["O", "24e", 0.2539, 0, 0]], "relaxed_in": "r²SCAN", "starting_structure": "a calculated one from the Alexandria database"}, "values": {"r²SCAN_gap_without_the_coupling_eV": 3.17, "r²SCAN_gap_with_the_coupling_eV": 3.15, "valence_top_at": "Γ", "conduction_bottom_at": "Γ", "valence_split_off_energy_eV": 0.019, "valence_spin_splitting_meV": 0, "valence_spin_splitting_coefficient_α_eV_Å": 0, "conduction_split_off_energy_eV": 0.028, "conduction_spin_splitting_meV": 0, "conduction_spin_splitting_coefficient_α_eV_Å": 0}, "ground_state": {"method": "r²SCAN", "program": "dft", "energy_above_hull_meV_per_atom": 9, "magnetic_order": "none"}, "notes_on_the_results": {"notes": ["Without the coupling, the valence edge at Γ is a threefold level. With it, the edge there is fourfold, counting spins, and a twofold level lies 19 meV lower, which is the split-off energy.", "Without the coupling, the conduction edge at Γ is a threefold level. With it, the edge there is fourfold, counting spins, and a twofold level lies 28 meV higher, which is the split-off energy."]}, "run_times": {"this_property": ["r²SCAN+SOC single point with band energies (10 atoms, 5×5×5 k-mesh, with a search for the band edges over many further k-points): 5 s on 16 vCPUs (AMD EPYC)."]}}